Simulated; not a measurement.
{"series": "Gases in amorphous Si₃N₄", "what_changes": "the gas", "about": "These values are gathered from the members' own records, and the series may have further members that aren't given here. A pair of members is compared in the methods that have both. The methods disagree on it if two put it in opposite orders, each by more than any stated margin, and it's otherwise too close to tell if one is within that margin. Signs are counted likewise. A percentage is null where the mean size is within the margin. Agreement between methods doesn't show that they're right.", "quantities": [{"quantity": "the energy of solution at the lowest site, above the free gas, in eV", "methods_and_checks": ["Plane-wave PAW DFT in VASP 6.6.1, at Γ, as medians over up to five periodic amorphous cells of about 100 to 150 atoms, each with one whole, neutral molecule or atom of the gas. The cells were quenched by a learned potential, or built by bond switching with an assumed chemistry, and then relaxed by DFT. A learned potential proposed the sites and paths, with N₂ standing in for O₂ and NO, and r²SCAN+rVV10 converged those that decide. The other methods are single points at its structures, and r²SCAN alone lacks long-range dispersion. There is no zero-point or thermal term. Only the whole gas is followed. One that reacts with a film may be held more tightly, or pass through in another form, which these values leave out. r²SCAN+rVV10's medians, with zero-point energy, were compared with measurements by marks that were set beforehand. For He, Ne, H₂, O₂, Ar and N₂ in plain, melt-quenched amorphous SiO₂ they're 0.07 eV from silica glass's heats of solution on average, and five bind too strongly. That passes the mark of 0.1 eV, but is 64% of their mean size, so it shows little more than that they're small. SiO₂ of ordinary density that was built by bond switching does the same. No other member was checked."], "members": [{"member": "He", "note": "In 5 of 5 cells, r²SCAN+rVV10 gives 0.06, 0.28, 0.11, 0.08 and 0.18.", "r²SCAN+rVV10": 0.11, "rev-vdW-DF2": 0.14, "PBE0-D3(BJ)": 0.1, "r²SCAN": 0.17}, {"member": "Ne", "note": "In 5 of 5 cells, r²SCAN+rVV10 gives 0.05, 0.53, 0.13, 0.07 and 0.27.", "r²SCAN+rVV10": 0.13, "rev-vdW-DF2": 0.29, "PBE0-D3(BJ)": 0.27, "r²SCAN": 0.28}, {"member": "Ar", "note": "In 5 of 5 cells, r²SCAN+rVV10 gives 0.93, 2.37, 1.12, 0.96 and 1.42.", "r²SCAN+rVV10": 1.12, "rev-vdW-DF2": 1.21, "PBE0-D3(BJ)": 1.06, "r²SCAN": 1.45}, {"member": "Kr", "note": "In 5 of 5 cells, r²SCAN+rVV10 gives 1.63, 3.59, 1.86, 1.67 and 2.16.", "r²SCAN+rVV10": 1.86, "rev-vdW-DF2": 1.88, "PBE0-D3(BJ)": 1.61, "r²SCAN": 2.26}, {"member": "H₂", "note": "In 5 of 5 cells, r²SCAN+rVV10 gives -0.01, 0.34, 0.05, 0.01 and 0.17. Doubts: the gas sometimes reacted with the film in the learned potential.", "r²SCAN+rVV10": 0.05, "rev-vdW-DF2": 0.08, "PBE0-D3(BJ)": -0.04, "r²SCAN": 0.18}, {"member": "N₂", "note": "In 5 of 5 cells, r²SCAN+rVV10 gives 0.57, 2.42, 1.17, 1.02 and 1.26. Doubts: the gas often reacted with the film in the learned potential.", "r²SCAN+rVV10": 1.17, "rev-vdW-DF2": 1.23, "PBE0-D3(BJ)": 1.11, "r²SCAN": 1.54}], "agreement": {"margin": 0.05, "all methods but r²SCAN": {"on_each_member's_sign": {"agree": 5, "disagree": 0, "too_close_to_tell": 1}, "on_each_pair's_order": {"agree": 13, "disagree": 0, "too_close_to_tell": 2}}, "all methods": {"on_each_member's_sign": {"agree": 5, "disagree": 0, "too_close_to_tell": 1}, "on_each_pair's_order": {"agree": 12, "disagree": 0, "too_close_to_tell": 3}}, "rev-vdW-DF2 against r²SCAN+rVV10": {"on_each_member's_sign": {"agree": 5, "disagree": 0, "too_close_to_tell": 1}, "on_each_pair's_order": {"agree": 13, "disagree": 0, "too_close_to_tell": 2}, "mean_difference": 0.065, "mean_absolute_difference_as_percent_of_the_mean_size": 8.8, "mean_absolute_difference_in_changes_between_members_as_percent_of_their_mean_size": 6.9}, "PBE0-D3(BJ) against r²SCAN+rVV10": {"on_each_member's_sign": {"agree": 5, "disagree": 0, "too_close_to_tell": 1}, "on_each_pair's_order": {"agree": 13, "disagree": 0, "too_close_to_tell": 2}, "mean_difference": -0.055, "mean_absolute_difference_as_percent_of_the_mean_size": 13.7, "mean_absolute_difference_in_changes_between_members_as_percent_of_their_mean_size": 16.6}, "r²SCAN against r²SCAN+rVV10": {"on_each_member's_sign": {"agree": 5, "disagree": 0, "too_close_to_tell": 1}, "on_each_pair's_order": {"agree": 12, "disagree": 0, "too_close_to_tell": 3}, "mean_difference": 0.24, "mean_absolute_difference_as_percent_of_the_mean_size": 32.4, "mean_absolute_difference_in_changes_between_members_as_percent_of_their_mean_size": 19.7}}}, {"quantity": "the barrier to permeation, which is the highest energy on the lowest endless path minus the free gas's, in eV", "methods_and_checks": ["Plane-wave PAW DFT in VASP 6.6.1, at Γ, as medians over up to five periodic amorphous cells of about 100 to 150 atoms, each with one whole, neutral molecule or atom of the gas. The cells were quenched by a learned potential, or built by bond switching with an assumed chemistry, and then relaxed by DFT. A learned potential proposed the sites and paths, with N₂ standing in for O₂ and NO, and r²SCAN+rVV10 converged those that decide. The other methods are single points at its structures, and r²SCAN alone lacks long-range dispersion. There is no zero-point or thermal term. Only the whole gas is followed. One that reacts with a film may be held more tightly, or pass through in another form, which these values leave out. r²SCAN+rVV10's medians, with zero-point energy, were compared with measurements by marks that were set beforehand. Plain, melt-quenched amorphous SiO₂ passes, against silica glass. For He, Ne, H₂, O₂, Ar and N₂ the barriers to diffusion are off by 0.11 eV (14%) on average, and the permeabilities, at 200 to 1,000 °C, by a factor of 5. With Kr too, the permeabilities' activation energies are off by 0.16 eV (19%). Ar's barriers are too high, and O₂'s and N₂'s too low. SiO₂ of ordinary density that was built by bond switching is too open: its permeabilities are about 30 times too high, and their activation energies just miss their mark of 25%. A looser set of four barriers to diffusion, whose real films may differ from these cells, is off by 44%, and misses its mark of 35%. He's in amorphous ZrSiO₄ is within 1%, and water's is too low by under 10% in SiO₂ and by about a quarter in porous SiCOH, but H₂'s in hydrogenated carbon is six times too high. Against membranes that probably have pores or defects, with no mark, the activation energies of He and H₂ in SiC:H are six to eight times too high, and in the most methylated SiCOH, He's is about 20% too high and CO₂'s a third of the measured one. So a deposited film may pass a gas far more easily than these cells do. No other member was checked."], "members": [{"member": "He", "note": "In 5 of 5 cells, r²SCAN+rVV10 gives 1.50, 2.34, 2.21, 2.18 and 2.49.", "r²SCAN+rVV10": 2.21, "rev-vdW-DF2": 2.25, "PBE0-D3(BJ)": 2.12, "r²SCAN": 2.25}, {"member": "Ne", "note": "In 5 of 5 cells, r²SCAN+rVV10 gives 2.85, 4.06, 4.45, 4.47 and 4.38.", "r²SCAN+rVV10": 4.38, "rev-vdW-DF2": 4.39, "PBE0-D3(BJ)": 4.49, "r²SCAN": 4.52}, {"member": "Ar", "note": "In 5 of 5 cells, r²SCAN+rVV10 gives 6.76, 8.30, 7.23, 7.15 and 8.32. Doubts: a lower path may have been missed; the film settled round the gas.", "r²SCAN+rVV10": 7.23, "rev-vdW-DF2": 6.99, "PBE0-D3(BJ)": 7.0, "r²SCAN": 7.55}, {"member": "Kr", "note": "In 5 of 5 cells, r²SCAN+rVV10 gives 8.66, 10.61, 9.62, 8.85 and 9.01. Doubts: a lower path may have been missed.", "r²SCAN+rVV10": 9.01, "rev-vdW-DF2": 8.66, "PBE0-D3(BJ)": 8.39, "r²SCAN": 9.36}, {"member": "H₂", "note": "In 5 of 5 cells, r²SCAN+rVV10 gives 1.94, 3.26, 2.71, 2.74 and 3.15. Doubts: the gas sometimes reacted with the film in DFT; in DFT the gas reacts on its path.", "r²SCAN+rVV10": 2.74, "rev-vdW-DF2": 2.72, "PBE0-D3(BJ)": 2.52, "r²SCAN": 2.85}], "agreement": {"margin": 0.05, "all methods but r²SCAN": {"on_each_member's_sign": {"agree": 5, "disagree": 0}, "on_each_pair's_order": {"agree": 10, "disagree": 0}}, "all methods": {"on_each_member's_sign": {"agree": 5, "disagree": 0}, "on_each_pair's_order": {"agree": 10, "disagree": 0}}, "rev-vdW-DF2 against r²SCAN+rVV10": {"on_each_member's_sign": {"agree": 5, "disagree": 0}, "on_each_pair's_order": {"agree": 10, "disagree": 0}, "mean_difference": -0.112, "mean_absolute_difference_as_percent_of_the_mean_size": 2.6, "mean_absolute_difference_in_changes_between_members_as_percent_of_their_mean_size": 5.7}, "PBE0-D3(BJ) against r²SCAN+rVV10": {"on_each_member's_sign": {"agree": 5, "disagree": 0}, "on_each_pair's_order": {"agree": 10, "disagree": 0}, "mean_difference": -0.21, "mean_absolute_difference_as_percent_of_the_mean_size": 5.0, "mean_absolute_difference_in_changes_between_members_as_percent_of_their_mean_size": 8.8}, "r²SCAN against r²SCAN+rVV10": {"on_each_member's_sign": {"agree": 5, "disagree": 0}, "on_each_pair's_order": {"agree": 10, "disagree": 0}, "mean_difference": 0.192, "mean_absolute_difference_as_percent_of_the_mean_size": 3.8, "mean_absolute_difference_in_changes_between_members_as_percent_of_their_mean_size": 4.6}}}, {"quantity": "the barrier to diffusion, which is the highest energy on the lowest endless path minus the lowest site's, in eV", "methods_and_checks": ["Plane-wave PAW DFT in VASP 6.6.1, at Γ, as medians over up to five periodic amorphous cells of about 100 to 150 atoms, each with one whole, neutral molecule or atom of the gas. The cells were quenched by a learned potential, or built by bond switching with an assumed chemistry, and then relaxed by DFT. A learned potential proposed the sites and paths, with N₂ standing in for O₂ and NO, and r²SCAN+rVV10 converged those that decide. The other methods are single points at its structures, and r²SCAN alone lacks long-range dispersion. There is no zero-point or thermal term. Only the whole gas is followed. One that reacts with a film may be held more tightly, or pass through in another form, which these values leave out. r²SCAN+rVV10's medians, with zero-point energy, were compared with measurements by marks that were set beforehand. Plain, melt-quenched amorphous SiO₂ passes, against silica glass. For He, Ne, H₂, O₂, Ar and N₂ the barriers to diffusion are off by 0.11 eV (14%) on average, and the permeabilities, at 200 to 1,000 °C, by a factor of 5. With Kr too, the permeabilities' activation energies are off by 0.16 eV (19%). Ar's barriers are too high, and O₂'s and N₂'s too low. SiO₂ of ordinary density that was built by bond switching is too open: its permeabilities are about 30 times too high, and their activation energies just miss their mark of 25%. A looser set of four barriers to diffusion, whose real films may differ from these cells, is off by 44%, and misses its mark of 35%. He's in amorphous ZrSiO₄ is within 1%, and water's is too low by under 10% in SiO₂ and by about a quarter in porous SiCOH, but H₂'s in hydrogenated carbon is six times too high. Against membranes that probably have pores or defects, with no mark, the activation energies of He and H₂ in SiC:H are six to eight times too high, and in the most methylated SiCOH, He's is about 20% too high and CO₂'s a third of the measured one. So a deposited film may pass a gas far more easily than these cells do. No other member was checked."], "members": [{"member": "He", "note": "In 5 of 5 cells, r²SCAN+rVV10 gives 1.44, 2.06, 2.10, 2.11 and 2.31.", "r²SCAN+rVV10": 2.1, "rev-vdW-DF2": 2.11, "PBE0-D3(BJ)": 2.0, "r²SCAN": 2.08}, {"member": "Ne", "note": "In 5 of 5 cells, r²SCAN+rVV10 gives 2.80, 3.54, 4.32, 4.40 and 4.11.", "r²SCAN+rVV10": 4.11, "rev-vdW-DF2": 3.96, "PBE0-D3(BJ)": 4.1, "r²SCAN": 4.12}, {"member": "Ar", "note": "In 5 of 5 cells, r²SCAN+rVV10 gives 5.83, 5.93, 6.11, 6.19 and 6.90. Doubts: a lower path may have been missed; the film settled round the gas.", "r²SCAN+rVV10": 6.11, "rev-vdW-DF2": 5.76, "PBE0-D3(BJ)": 5.95, "r²SCAN": 6.1}, {"member": "Kr", "note": "In 5 of 5 cells, r²SCAN+rVV10 gives 7.04, 7.03, 7.76, 7.18 and 6.84. Doubts: a lower path may have been missed.", "r²SCAN+rVV10": 7.04, "rev-vdW-DF2": 6.83, "PBE0-D3(BJ)": 6.86, "r²SCAN": 7.03}, {"member": "H₂", "note": "In 5 of 5 cells, r²SCAN+rVV10 gives 1.95, 2.92, 2.66, 2.73 and 2.98. Doubts: the gas sometimes reacted with the film in DFT; in DFT the gas reacts on its path.", "r²SCAN+rVV10": 2.73, "rev-vdW-DF2": 2.67, "PBE0-D3(BJ)": 2.58, "r²SCAN": 2.71}], "agreement": {"margin": 0.05, "all methods but r²SCAN": {"on_each_member's_sign": {"agree": 5, "disagree": 0}, "on_each_pair's_order": {"agree": 10, "disagree": 0}}, "all methods": {"on_each_member's_sign": {"agree": 5, "disagree": 0}, "on_each_pair's_order": {"agree": 10, "disagree": 0}}, "rev-vdW-DF2 against r²SCAN+rVV10": {"on_each_member's_sign": {"agree": 5, "disagree": 0}, "on_each_pair's_order": {"agree": 10, "disagree": 0}, "mean_difference": -0.152, "mean_absolute_difference_as_percent_of_the_mean_size": 3.5, "mean_absolute_difference_in_changes_between_members_as_percent_of_their_mean_size": 6.6}, "PBE0-D3(BJ) against r²SCAN+rVV10": {"on_each_member's_sign": {"agree": 5, "disagree": 0}, "on_each_pair's_order": {"agree": 10, "disagree": 0}, "mean_difference": -0.12, "mean_absolute_difference_as_percent_of_the_mean_size": 2.7, "mean_absolute_difference_in_changes_between_members_as_percent_of_their_mean_size": 3.0}, "r²SCAN against r²SCAN+rVV10": {"on_each_member's_sign": {"agree": 5, "disagree": 0}, "on_each_pair's_order": {"agree": 10, "disagree": 0}, "mean_difference": -0.01, "mean_absolute_difference_as_percent_of_the_mean_size": 0.3, "mean_absolute_difference_in_changes_between_members_as_percent_of_their_mean_size": 0.5}}}]}